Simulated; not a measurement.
{"formula": "ZrCo6Ga6", "space_group": "Immm", "property": "electric field gradients and quadrupole couplings", "method": {"name": "r²SCAN", "program": "dft", "known_error": "In our tests on 74 crystals, none a known magnet or with a U, 83 quadrupole couplings lay typically 10% from the measured ones, but small ones can be far off, and in four salts with nearly degenerate d orbitals Fe's Mössbauer splittings were mostly 1.6 to 3 times too large."}, "notes": ["The gradients are for atoms at rest. Vzz is the tensor's principal value of largest size. A coupling is the size of eQVzz/h, for the isotope's tabulated quadrupole moment Q (Stone, IAEA, INDC(NDS)-0833, 2021). A site's number counts its element's sites in the structure's order.", "The gradients are those of the magnetic state, whose order, uneven filling of the orbitals or slight distortion can give a site a gradient or an asymmetry that the structure's symmetry forbids. Where it makes a site's atoms differ, the largest is given. An NQR line leaves out the hyperfine field of that order, which would split it.", "The remaining notes are on the crystal's structure and ground state.", "r²SCAN can give a metal moments that are too large, or that the real one lacks, and can choose the wrong order."], "caution": "Some of these results are doubtful; see the notes after them.", "structure": {"cell": {"a": 4.936, "b": 8.322, "c": 8.453}, "sites": [["Zr", "2a", 0, 0, 0], ["Co", "4h", 0, 0.2614, 0.5], ["Co", "8k", 0.25, 0.25, 0.25], ["Ga", "4g", 0, 0.3401, 0], ["Ga", "4i", 0, 0, 0.3443], ["Ga", "4j", 0.5, 0, 0.1844]], "relaxed_in": "r²SCAN", "starting_structure": "a calculated one from the Alexandria database"}, "values": {"sites": {"Zr": {"Vzz_1e21_V_per_m2": -3.46, "asymmetry": 0.32, "isotope": "91Zr", "quadrupole_coupling_size_MHz": 14.7, "highest_NQR_line_MHz": 4.33}, "Co1": {"Vzz_1e21_V_per_m2": -1.76, "asymmetry": 0.38, "isotope": "59Co", "quadrupole_coupling_size_MHz": 17.9, "highest_NQR_line_MHz": 3.78}, "Co2": {"Vzz_1e21_V_per_m2": -2.67, "asymmetry": 0.75, "isotope": "59Co", "quadrupole_coupling_size_MHz": 27.1, "highest_NQR_line_MHz": 5.46}, "Ga1": {"Vzz_1e21_V_per_m2": 2.17, "asymmetry": 0.95, "Vzz_axis": "along a", "isotope": "69Ga", "quadrupole_coupling_size_MHz": 8.96, "highest_NQR_line_MHz": 5.12}, "Ga2": {"Vzz_1e21_V_per_m2": -10.2, "asymmetry": 0.94, "Vzz_axis": "along b", "isotope": "69Ga", "quadrupole_coupling_size_MHz": 42.4, "highest_NQR_line_MHz": 24.1}, "Ga3": {"Vzz_1e21_V_per_m2": -10.2, "asymmetry": 0.88, "Vzz_axis": "along b", "isotope": "69Ga", "quadrupole_coupling_size_MHz": 42.0, "highest_NQR_line_MHz": 23.6}}}, "ground_state": {"method": "r²SCAN", "program": "dft", "energy_above_hull_meV_per_atom": 0, "magnetic_order": "antiferromagnetic"}, "notes_on_the_results": {"notes": ["By Löwdin's projections, Ga1's p orbital along the axis of Vzz holds 0.81 electrons, and the two across it 0.83 each on average; Ga2's p orbital along the axis of Vzz holds 1.00 electrons, and the two across it 0.71 each on average; Ga3's p orbital along the axis of Vzz holds 1.02 electrons, and the two across it 0.77 each on average. These counts move charge from anions to cations, so they compare only between sites with like neighbours, and to about 0.03 electron. In our tests such counts followed large changes of a gradient, but not always those of about 10%.", "At Zr, Co1 and Co2, a coarser mesh of k-points may change the gradient by up to a quarter, or by 0.04 × 10²¹ V/m² where it is small.", "Where the asymmetry is near 1, Vzz's sign and axis say little."]}, "run_times": {"this_property": ["r²SCAN single point with electric field gradients, 2 runs (26 atoms, spin-polarised): 49 s (160 k-points) and 79 s (300 k-points) on 16 vCPUs (AMD EPYC).", "r²SCAN single point (26 atoms, 250 k-points, spin-polarised): 80 s on 16 vCPUs (AMD EPYC).", "Together these used 55 vCPU-minutes."]}}